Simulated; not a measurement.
{"formula": "SrV4O10", "space_group": "P-1", "property": "surface energy and band edges", "of": {"face": "(0 1 -1)", "termination": "O (out of VO), with V (out of VO) at 0.55 Å and O at 0.64 Å beneath it as cut"}, "method": {"name": "r²SCAN+U (U = 1 eV on V) on a slab", "program": "dft", "known_error": "Magnets with a gap are untested, and on ten faces of other crystals ionisation energies were on average 0.8 eV too low in r²SCAN and 0.4 eV off in HSE06, and up to 1.7 and 1.1 too low. No slab in those tests had a U."}, "notes": ["The slab was started in the crystal's magnetic order, and no other was tried at the face.", "The band edges are the crystal's own, and leave out the face's states in the gap.", "The moments are sizes, for each element's outermost atoms, however deep those lie. Each is within a sphere whose radius is about 0.4 of its atom's shortest bond, so a change in that bond at the face changes the value by that alone.", "The cut isn't flat, but goes round some atoms.", "The cut breaks 11.5 V–O (1.96 to 2.38 Å) and 2.9 Sr–O (2.55 Å) bonds per nm², for the two new faces together.", "The slab is bare and stoichiometric. A learned potential (PET-OMat) chose its cut and starting positions, from which r²SCAN+U relaxed it, with its middle held. A reconstruction may have been missed.", "The remaining notes are on the crystal's structure and ground state.", "r²SCAN+U can choose the wrong magnetic order, or give one to a crystal that really has none.", "A U can give moments to a compound with one d electron that really has none, as it does the metal SrVO₃, and VO₂, whose ions really pair."], "caution": "Some of these results are doubtful; see the notes after them.", "values": {"surface_energy_J_per_m2": 0.77, "ionisation_energy_eV": 5.59, "electron_affinity_eV": 4.38, "gap_at_face_eV": 1.01, "empty_surface_states_below_conduction_bottom_eV": 0.2, "tensile_surface_stress_averaged_over_directions_N_per_m": 1.0, "outer_atoms_move_out_from_slab_middle_A": {"O": -0.04}, "moment_within_spheres_of_topmost_atoms_μB": {"V": 0.66}, "their_moment_within_spheres_in_the_crystal_μB": {"V": 0.66}}, "structure": {"cell": {"a": 6.156, "b": 7.34, "c": 8.948, "alpha": 89.87, "beta": 87.73, "gamma": 72.61}, "sites": [["Sr", "2i", 0.1813, 0.2065, 0.0157], ["V", "2i", 0.1188, 0.9655, 0.661], ["V", "2i", 0.1334, 0.471, 0.6604], ["V", "2i", 0.4579, 0.3808, 0.3394], ["V", "2i", 0.4737, 0.8871, 0.336], ["O", "2i", 0.0751, 0.4939, 0.8424], ["O", "2i", 0.0836, 0.9643, 0.8448], ["O", "2i", 0.1563, 0.9655, 0.397], ["O", "2i", 0.1743, 0.4531, 0.4094], ["O", "2i", 0.198, 0.1935, 0.646], ["O", "2i", 0.2044, 0.7052, 0.6292], ["O", "2i", 0.4344, 0.3631, 0.1625], ["O", "2i", 0.4506, 0.9186, 0.1544], ["O", "2i", 0.4697, 0.8777, 0.6019], ["O", "2i", 0.4703, 0.3875, 0.6326]], "relaxed_in": "r²SCAN+U (U = 1 eV on V)", "starting_structure": "a calculated one from the Materials Project", "slab": {"atoms": 90, "thickness_A": 16.6, "surface_cell": {"a": 6.16, "b": 11.59, "gamma": 102.7}}}, "ground_state": {"method": "r²SCAN+U", "program": "dft", "energy_above_hull_meV_per_atom": 0, "magnetic_order": "ferromagnetic", "kind_of_order_is_decided_in_this_method": false}, "notes_on_the_results": {"notes": ["A calculation of the band edges in HSE06 failed.", "In the slab's middle, the orbitals that have a U started from the crystal's own filling. Near its faces they went on from a thinner slab's, which had started from that too. The free atoms were slightly shaken. Some or all of the outer V ions ended in another filling than the crystal's. The outer ions' other fillings weren't searched, and one may lie lower.", "The remaining notes are on the crystal's structure and ground state.", "The magnetic order is undecided, since the lowest states are too close to rank with confidence."]}, "run_times": {"this_property": ["The learned potential PET-OMat, first guess at the structure, which DFT may not use (30 atoms): 11 s on 4 vCPUs (AMD EPYC).", "The learned potential PET-OMat, screening and relaxations of candidate slabs, 4 runs: from 2.0 min (at most 96 atoms, 1 face) to 13 min (at most 96 atoms, 13 faces) on 16 vCPUs (AMD EPYC), summing to 26 min.", "r²SCAN+U relaxation in a fixed cell, 12 runs (spin-polarised): from 4.1 min (30 atoms, 40 k-points, 8 steps) to 61 min (90 atoms, 8 k-points, cell with vacuum, 10 steps) on 16 vCPUs (AMD EPYC), summing to 4.0 h.", "r²SCAN+U single point, 14 runs (spin-polarised): from 27 s (30 atoms, 36 k-points) to 16 min (90 atoms, 15 k-points, cell with vacuum) on 16 vCPUs (AMD EPYC), summing to 53 min.", "r²SCAN+U single point (90 atoms, 20 k-points, spin-polarised, cell with vacuum): 8.1 min on 32 vCPUs (AMD EPYC).", "r²SCAN+U single point with band energies, 3 runs (90 atoms, spin-polarised, cell with vacuum): from 10 min (12 k-points, bands at 20 k-points) to 20 min (20 k-points, bands at 20 k-points) on 32 vCPUs (AMD EPYC), summing to 45 min.", "r²SCAN+U single point with band energies (30 atoms, 24 k-points, bands at 1 k-point, spin-polarised): 44 s on 16 vCPUs (Intel Xeon).", "HSE06 single point with band energies (30 atoms, 24 k-points, bands at 2 k-points, spin-polarised): 9.2 min on 16 vCPUs (AMD EPYC).", "HSE06 single point (60 atoms, 4 k-points, spin-polarised, cell with vacuum): 39 min on 16 vCPUs (AMD EPYC).", "HSE06 single point, unfinished, 2 runs (60 atoms, 6 k-points, spin-polarised, cell with vacuum): 10 h each on 16 vCPUs (AMD EPYC).", "Together these used 446 vCPU-hours.", "These runs were for 4 cuts of its faces together."]}}